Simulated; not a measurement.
{"formula": "AgBiF4", "space_group": "P4/mmm", "property": "relaxed structure and formation energy", "method": {"name": "r²SCAN", "program": "dft", "known_error": "On oxides and halides in our tests, it missed measured formation enthalpies by 0.07 eV per atom and volumes by 1% on average. Its competing phases and elements may have used any of our builds. Put on one zero, their energies agreed within 0.13 meV per atom in nine of ten, but about one magnetic run in fifty ended in another state."}, "notes": ["A learned potential took the relaxation's first steps, and DFT finished it. No distortion of lower symmetry was looked for, except any that an order of spins or orbitals brings, so the crystal may be unstable against one.", "The values with spin–orbit coupling rest on a further run, with no atom moved. All the others leave it out. In our tests on four compounds of Pb, formation energies lay 0.12 eV per atom below measured enthalpies on average without the coupling, and 0.03 below with it.", "The hull is built from a list of measured and predicted phases of these elements, in the same method. Most of those were relaxed by a learned potential and then loosely by DFT, which in a few left the potential's cell as it was.", "In our tests the cohesive energies of 22 transition metals missed by 0.4 eV per atom on average, and a compound carries its elements' errors in proportion.", "Without spin–orbit coupling, which lowers free atoms of Tl, Pb, Bi and Po, the cohesive energy is too high.", "The formation energy is relative to fcc Ag, rhombohedral Bi and F₂ molecules.", "Our list of phases has no other structure of this formula, so none was compared.", "r²SCAN puts Cu's and Ag's filled d levels too high, so such a compound's gap is typically 1 to 2 eV too narrow, and can close.", "With spin–orbit coupling a gap in r²SCAN is usually too narrow, so it needn't be nearer the real one than the gap without."], "values": {"formation_energy_eV_per_atom": -2.117, "energy_above_hull_meV_per_atom": 19, "cohesive_energy_eV_per_atom": 3.56, "band_gap_eV": 2.41, "gap_is_direct": false, "least_direct_gap_eV": 2.51, "density_g_per_cm3": 7.16, "volume_Å3_per_atom": 15.18, "magnetic_order": "none", "formation_energy_with_spin_orbit_eV_per_atom": -2.013, "band_gap_with_spin_orbit_eV": 1.92, "least_direct_gap_with_spin_orbit_eV": 1.98, "dimensions_of_bonding": 3, "is_polar": false, "nearest_neighbours_Å": {"Bi–F": 2.38, "Ag–F": 2.54}, "neighbours": {"Ag": "8 F at 2.54 Å [AgF₈ cube]", "Bi": "8 F at 2.38 Å [BiF₈ cube]", "F": "2 Bi at 2.38 Å and 2 Ag at 2.54 Å"}, "shortest_distances_of_other_pairs_Å": {"Ag–Ag": 3.96, "Bi–Bi": 3.96}, "lowest_mixture_of_other_formulas": [{"formula": "AgBi4F13", "space_group": "I-4", "share_of_atoms": 0.75, "formation_energy_eV_per_atom": -2.462, "structure_is_by_analogy": true}, {"formula": "AgF", "space_group": "P6_3/mmc", "share_of_atoms": 0.25, "formation_energy_eV_per_atom": -1.159, "structure_is_from": "our own calculations"}], "energy_above_that_mixture_meV_per_atom": 19}, "structure": {"cell": {"a": 3.957, "c": 5.816}, "sites": [["Ag", "1a", 0, 0, 0], ["Bi", "1d", 0.5, 0.5, 0.5], ["F", "4i", 0, 0.5, 0.2734]], "relaxed_in": "r²SCAN", "before_relaxation": {"source": "a calculated one, made by putting other elements into a structure from the Materials Project or the Crystallography Open Database and relaxing it with the learned potential PET-OMat", "space_group": "P4/mmm", "cell": {"a": 4.002, "c": 5.945}, "sites": [["Ag", "1a", 0, 0, 0], ["Bi", "1d", 0.5, 0.5, 0.5], ["F", "4i", 0, 0.5, 0.2776]]}}, "notes_on_the_results": {"notes": ["Through its 8 F, Ag shares edges with 4 Ag and 8 Bi. Through its 8 F, Bi shares edges with 8 Ag and 4 Bi.", "The AgF in the mixture lies 20 meV per atom below a measured form, which is in space group Fm-3m (COD 9008598).", "The relaxed crystal is itself among the listed phases, one from Alexandria.", "No moments survive from a start with parallel spins.", "The band gap is indirect, from Γ to Z. The least direct gap lies at Z."]}, "run_times": {"relaxation_and_ground_state": ["The learned potential PET-MAD, first guess at the structure, which DFT may not use (6 atoms): 17 s on 4 vCPUs (AMD EPYC).", "r²SCAN single point, 2 runs (6 atoms): 5 s (64 k-points) and 7 s (96 k-points, spin-polarised) on 4 vCPUs (AMD EPYC).", "r²SCAN relaxation, 2 runs (6 atoms): 9 s (96 k-points, 6 steps) and 10 s (392 k-points, 2 steps) on 4 vCPUs (AMD EPYC).", "r²SCAN single point with band energies, 2 runs (6 atoms, 96 k-points): 4 s (bands at 6 k-points) and 5 s (bands at 72 k-points) on 4 vCPUs (AMD EPYC).", "r²SCAN+SOC single point with band energies (6 atoms, 64 k-points, bands at 11 k-points): 7 s on 4 vCPUs (AMD EPYC).", "r²SCAN+SOC single point with band energies (6 atoms, 64 k-points, with a search for the band edges over many further k-points): 7 s on 16 vCPUs (AMD EPYC).", "Together these used 6.1 vCPU-minutes."]}}